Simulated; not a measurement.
{"formula": "Cs2Mg3GeAs4", "space_group": "C222", "property": "refractive index and optical absorption", "method": {"name": "r²SCAN+rVV10 by independent particles, moved to HSE06's gap, without excitons, local fields, phonons or spin–orbit coupling", "program": "dft", "known_error": "In our tests on 54 crystals with direct gaps over 1.2 eV, it missed the refractive index measured below the gap by 3% on average, while Abbe numbers were about a quarter too high, and absorption near the edge was often only half the measured."}, "notes": ["The onsets share the error of HSE06's gap. In our tests on 150 semiconductors to which it gave 1 to 4 eV, HSE06 missed the measured gap by 0.3 eV on average, and was up to about 1 eV too narrow in ionic ones."], "caution": "The crystal's structure or ground state is in some doubt; see the notes after the results.", "structure": {"cell": {"a": 6.153, "b": 14.983, "c": 6.146}, "sites": [["Cs", "4k", 0.25, 0.25, 0.2483], ["Mg", "2a", 0, 0, 0], ["Mg", "2b", 0, 0.5, 0], ["Mg", "2c", 0.5, 0, 0.5], ["Ge", "2d", 0, 0, 0.5], ["As", "8l", 0.2334, 0.0987, 0.7332]], "relaxed_in": "r²SCAN+rVV10", "starting_structure": "a calculated one, made by putting other elements into a structure from the Materials Project or the Crystallography Open Database and relaxing it with the learned potential PET-OMat"}, "values": {"refractive_index_at_long_wavelengths": 2.7, "electronic_permittivity": 7.28, "refractive_index_at_589_nm": 2.96, "refractive_index_at_589_nm_by_polarisation": {"along a": 3.05, "along b": 2.76, "along c": 3.06}, "birefringence_at_long_wavelengths": 0.144, "birefringence_at_589_nm": 0.306, "abbe_number": null, "onset_of_direct_absorption_at_1_per_μm_eV": 1.54, "onset_above_band_gap_eV": 0.16, "onset_of_direct_absorption_at_10_per_μm_eV": 2.09, "direct_absorption_at_589_nm_per_μm": 10, "efficiency_of_an_ideal_solar_cell_0.5_μm_thick_by_direct_absorption_percent": 28.1}, "ground_state": {"method": "r²SCAN+rVV10", "program": "dft", "energy_above_hull_meV_per_atom": 0, "magnetic_order": "none"}, "notes_on_the_results": {"notes": ["Every transition is moved up by 0.32 eV, which makes the least direct gap 1.42 eV, as in HSE06. The band gap in HSE06 is 1.38 eV, and without phonons nothing is absorbed between the two.", "The transition across r²SCAN+rVV10's least direct gap, at Γ, is allowed: its Kane energy 2|p|²/m is 1.11 eV, as a mean over polarisations (1.6 along a, 0.00 along b and 1.7 along c). That is summed over the 2 transitions within about 0.03 eV of the lowest.", "The polarisations' onsets lie close together: their spread, from where one reaches 1 per μm to where all do, is 0.06 eV.", "Up to 8 eV, the mean ε₂, smoothed by 0.1 eV, has peaks of 2.6 at 2.1 eV and 15 at 4.6 eV.", "Light of 589 nm lies above the direct gap, so the index there is the real part of a complex one, which we haven't tested and which can change fast with the wavelength. The mean index doesn't rise from 656 nm to 486, where it is 3.11 and 2.96, so it has no Abbe number.", "Sunlight (AM1.5G) offers 33.8 mA/cm² above the band gap of 1.38 eV, of which a film 500 nm thick on a mirror, with no reflection at its front, absorbs 28.3. With only the radiative loss of a perfect absorber with that gap, a film's efficiency would be 28.1%.", "The remaining notes are on the crystal's structure and ground state.", "At its size, the gap in r²SCAN+rVV10 is typically 20 to 40% too narrow, by our tests, and can be under half the real one."]}, "run_times": {"this_property": ["HSE06 single point with band energies, 2 runs (10 atoms, 75 k-points): 45 s (bands at 6 k-points) and 55 s (bands at 1 k-point) on 16 vCPUs (Intel Xeon).", "r²SCAN+rVV10 single point with independent-particle optics (10 atoms, 75 k-points, 112 bands, k·p interpolation between the k-points): 76 s on 4 vCPUs (Intel Xeon).", "r²SCAN+rVV10 single point with independent-particle optics (10 atoms, 75 k-points, 1 k-point for the optics, 16 empty bands): 36 s on 4 vCPUs (Intel Xeon).", "Together these used 34 vCPU-minutes."]}}